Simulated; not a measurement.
{"formula": "NbV2Se4S2", "space_group": "P3m1", "property": "band gap", "method": {"name": "HSE06, without phonons or spin–orbit coupling", "program": "dft", "known_error": "In our tests HSE06 left no gap in two magnets that are measured to have one of about 1 eV or more."}, "notes": ["The calculation keeps the crystal's symmetry, so it could miss a gap that needs orbitals or charges to order, or atoms to pair.", "Spin–orbit coupling, which is left out, can open a gap in a partly filled 4d or 5d shell.", "The remaining notes are on the crystal's structure and ground state.", "Without a U, r²SCAN+rVV10 can turn an insulating sulfide or selenide with moments into a metal, as r²SCAN did GaV₄S₈ in our tests, though most such metals had no gap in HSE06 either.", "r²SCAN+rVV10 can give a metal moments that are too large, or that the real one lacks, and can choose the wrong order."], "caution": "The crystal's structure or ground state is in some doubt; see the notes after the results.", "values": {"band_gap_eV": 0.0}, "structure": {"cell": {"a": 3.336, "c": 19.478}, "sites": [["Nb", "1a", 0, 0, 0], ["V", "1a", 0, 0, 0.3485], ["V", "1b", "1/3", "2/3", 0.6774], ["Se", "1a", 0, 0, 0.5962], ["Se", "1a", 0, 0, 0.7585], ["Se", "1b", "1/3", "2/3", 0.2674], ["Se", "1b", "1/3", "2/3", 0.4298], ["S", "1b", "1/3", "2/3", 0.0802], ["S", "1b", "1/3", "2/3", 0.9197]], "relaxed_in": "r²SCAN+rVV10", "starting_structure": "a calculated one from the Alexandria database"}, "ground_state": {"method": "r²SCAN+rVV10", "program": "dft", "energy_above_hull_meV_per_atom": 49, "band_gap_eV": 0.0, "magnetic_order": "ferrimagnetic", "kind_of_order_is_decided_in_this_method": false}, "notes_on_the_results": {"notes": ["The valence and conduction bands overlap, by at least 0.35 eV.", "It isn't counted as a half-metal in HSE06: the minority spin has a gap of 0.37 eV, but the Fermi level lies at or beyond its upper edge.", "The remaining notes are on the crystal's structure and ground state.", "The magnetic order is undecided, since the lowest states are too close to rank with confidence."]}, "run_times": {"this_property": ["HSE06 single point with band energies (9 atoms, 144 k-points, bands at 5 k-points, spin-polarised): 1.8 min on 16 vCPUs (AMD EPYC).", "HSE06 single point with band energies (9 atoms, 144 k-points, bands at 5 k-points, spin-polarised): 82 s on 32 vCPUs (AMD EPYC).", "PBEsol+U single point (9 atoms, 25 k-points, spin-polarised): 11 s on 4 vCPUs (AMD EPYC).", "PBEsol+U search for the lowest filling of the orbitals (9 atoms, 25 k-points, spin-polarised, light settings): 2.2 min on 4 vCPUs (AMD EPYC).", "PBEsol+U single point (9 atoms, 25 k-points, spin-polarised): 7 s on 4 vCPUs (AMD EPYC).", "Together these used 83 vCPU-minutes."]}}